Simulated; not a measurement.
{"formula": "LiLu2IrO6", "space_group": "P2_1/c", "property": "electric field gradients and quadrupole couplings", "method": {"name": "r²SCAN", "program": "dft", "known_error": "These runs use the DFT code's usual PAW data, as the ground state did."}, "notes": ["The gradients are for atoms at rest. Vzz is the tensor's principal value of largest size. A coupling is the size of eQVzz/h, for the isotope's tabulated quadrupole moment Q (Stone, IAEA, INDC(NDS)-0833, 2021). A site's number counts its element's sites in the structure's order.", "Spin–orbit coupling is left out, which can move the gradients at and beside Lu and Ir. In our tests it moved some heavy elements' by next to nothing, and Bi's in Bi₂Se₃ by over half.", "The gradients are those of the magnetic state, whose order, uneven filling of the orbitals or slight distortion can give a site a gradient or an asymmetry that the structure's symmetry forbids. Where it makes a site's atoms differ, the largest is given. An NQR line leaves out the hyperfine field of that order, which would split it.", "The gradient at Ir depends on how its open d shell is filled, which spin–orbit coupling, left out here, can change. In our tests on four salts of Fe with nearly degenerate d orbitals, the splittings were mostly 1.6 to 3 times too large.", "The remaining notes are on the crystal's structure and ground state.", "The magnetic orders were compared without spin–orbit coupling, which is strong on Ir, and can change which is lowest.", "r²SCAN can choose the wrong magnetic order, or give one to a crystal that really has none."], "caution": "Some of these results are doubtful; see the notes after them.", "structure": {"cell": {"a": 5.189, "b": 5.559, "c": 8.995, "beta": 122.58}, "sites": [["Li", "2a", 0, 0, 0], ["Lu", "4e", 0.2166, 0.0806, 0.7418], ["Ir", "2d", 0.5, 0, 0.5], ["O", "4e", 0.1281, 0.1866, 0.4398], ["O", "4e", 0.2636, 0.7073, 0.4314], ["O", "4e", 0.384, 0.0506, 0.2527]], "relaxed_in": "r²SCAN", "starting_structure": "a calculated one from the Open Quantum Materials Database"}, "values": {"sites": {"Li": {"Vzz_1e21_V_per_m2": 0.096, "asymmetry": 0.11, "isotope": "7Li", "quadrupole_coupling_size_MHz": 0.093, "highest_NQR_line_MHz": 0.047}, "Lu": {"Vzz_1e21_V_per_m2": -21.1, "asymmetry": 0.84, "isotope": "175Lu", "quadrupole_coupling_size_MHz": 1784, "highest_NQR_line_MHz": 353}, "Ir": {"Vzz_1e21_V_per_m2": 25.1, "asymmetry": 0.28, "Vzz_axis": "towards a neighbouring O", "isotope": "191Ir", "quadrupole_coupling_size_MHz": 495, "highest_NQR_line_MHz": 251}, "O1": {"Vzz_1e21_V_per_m2": 7.91, "asymmetry": 0.28, "isotope": "17O", "quadrupole_coupling_size_MHz": 4.9, "highest_NQR_line_MHz": 1.45}, "O2": {"Vzz_1e21_V_per_m2": 6.26, "asymmetry": 0.6, "isotope": "17O", "quadrupole_coupling_size_MHz": 3.88, "highest_NQR_line_MHz": 1.1}, "O3": {"Vzz_1e21_V_per_m2": 8.35, "asymmetry": 0.13, "isotope": "17O", "quadrupole_coupling_size_MHz": 5.17, "highest_NQR_line_MHz": 1.55}}}, "ground_state": {"method": "r²SCAN", "program": "dft", "energy_above_hull_meV_per_atom": 24, "magnetic_order": "antiferromagnetic"}, "notes_on_the_results": {"notes": ["By Löwdin's projections in the DFT code, Ir's d orbitals hold 6.79 electrons, and dxy + dx²−y² − (dxz + dyz)/2 − dz² is +0.47, with z along the axis of Vzz. These counts move charge from anions to cations, so they compare only between sites with like neighbours, and to about 0.03 electron. A positive imbalance makes Vzz more positive, but uneven p orbitals, which aren't counted, often outweigh it.", "The gradient at Ir is less sure than the known error says.", "Where the asymmetry is near 1, Vzz's sign and axis say little.", "The remaining notes are on the crystal's structure and ground state.", "Without a U, the gap in r²SCAN of a compound with moments on an open d shell can be several times too narrow.", "By the formula's charges, its Ir has four 5d electrons, and in an octahedron spin–orbit coupling usually leaves such an ion with no moment (J = 0). So the real crystal may well have no moments on Ir, and no order of them. In our tests K₂OsBr₆ and Ba₂YIrO₆ kept their moments even with the coupling, though both are really non-magnetic (Warzanowski et al., doi:10.1103/PhysRevB.108.125120, 2023; and Hammerath et al., arXiv:1707.06027, 2017).", "We don't give the band gap with spin–orbit coupling, which is in doubt."]}, "run_times": {"this_property": ["r²SCAN single point with electric field gradients (40 atoms, 240 k-points, spin-polarised): 6.2 min on 16 vCPUs (Intel Xeon).", "r²SCAN single point (40 atoms, 240 k-points, spin-polarised): 4.5 min on 16 vCPUs (Intel Xeon).", "Together these used 2.9 vCPU-hours."]}}